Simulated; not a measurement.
{"formula": "Zn2TeSe", "space_group": "P-4m2", "property": "phonon-limited carrier mobility", "of": {"carriers": "electrons"}, "method": {"name": "Iterated Boltzmann equation with all phonons and electron–phonon matrix elements in PBEsol at the structure given, dipoles and quadrupoles included, on bands that our own script fitted to HSE06's, with spin–orbit coupling in the bands but not in the permittivities", "program": "ABINIT 10.8.3, and our DFT code for HSE06's bands", "known_error": "It leaves out defects, dopants and two-phonon scattering, and in our tests on ten mobilities it gave 0.7 to 3.2 times the measured value, and typically 1.7 times."}, "notes": ["The mobility is the ordered model's. Order can split the bands' edges, and scattering by disorder is left out, so the disordered alloy's may be several times lower.", "Values without an axis are means over directions.", "The acoustic phonons' share is that of the resistivity's mean over directions, on the coarser mesh of wavevectors.", "The remaining notes are on the crystal's structure and ground state.", "The gap in r²SCAN+rVV10 is typically 20 to 30% too narrow, by our tests.", "With spin–orbit coupling a gap in r²SCAN+rVV10 is usually too narrow, so it needn't be nearer the real one than the gap without."], "caution": "Some of these results are doubtful; see the notes after them.", "values": {"drift_mobility_300K_cm2_per_V_s": 920, "drift_mobility_by_axis_300K_cm2_per_V_s": {"a": 910, "c": 960}, "weighted_mobility_300K_cm2_per_V_s": 48, "diffusion_coefficient_300K_cm2_per_s": 24, "momentum_relaxation_time_300K_fs": 79, "acoustic_branches_share_of_resistance_to_nearest_5_percent": 0, "conductivity_mass_300K_in_electron_masses": 0.15, "density_of_states_mass_of_all_valleys_300K_in_electron_masses": 0.14, "effective_density_of_states_300K_1e19_per_cm3": 0.13, "modelled_seebeck_coefficient_at_1e18_per_cm3_300K_microvolt_per_K": -220, "modelled_highest_power_factor_300K_microwatt_per_cm_K2": 7.0, "electronic_permittivity": 6.9, "static_permittivity": 9.7, "highest_phonon_energy_meV": 29}, "structure": {"cell": {"a": 4.152, "c": 5.847}, "sites": [["Zn", "2g", 0, 0.5, 0.2686], ["Te", "1a", 0, 0, 0], ["Se", "1c", 0.5, 0.5, 0.5]], "relaxed_in": "r²SCAN+rVV10", "starting_structure": "an ordered model of a disordered alloy, made by putting other elements into a structure from the Materials Project or the Crystallography Open Database and relaxing it with the learned potential PET-OMat"}, "ground_state": {"method": "r²SCAN+rVV10", "program": "our DFT code", "energy_above_hull_meV_per_atom": 25, "magnetic_order": "none"}, "notes_on_the_results": {"notes": ["The electrons lie in one valley at Γ. The band's next minimum is 0.55 eV further from the gap, in two valleys at R.", "The permittivities are PBEsol's, with its gap widened by 1.07 eV, as much as HSE06 widens it between PBEsol's edges. 1/ε∞ − 1/ε₀, together with the polar phonons' energy, sets how strongly those of long wavelength scatter. At shorter wavelengths the scattering keeps more of PBEsol's own screening.", "The Seebeck coefficient and the power factor are from a model with these carriers alone, in which the conductivity is a power of the energy, fitted to the Boltzmann equation's solution. The power factor is the highest within the doping that the model covers, at about 2 × 10¹⁸ per cm³. The model leaves out scattering by dopants, screening by their carriers, and phonon drag. In our tests on 19 samples of seven crystals, within the doping that it covers, the model gave 0.3 to 1.4 times the measured Seebeck coefficients, and typically 0.8 times. It gave 1.2 to 6 times four measured power factors.", "With PBEsol's own bands (conductivity mass 0.092 mₑ) and electronic permittivity (8.3), the mobility would be about 2.7 times as high. With a third as many wavevectors for the carriers, the mobility is 6% higher. That is for the mean. The coarser mesh gives 980 in every direction.", "PBEsol's direct gap at the edge is only 0.67 eV, so it mixes the valence and conduction states too much, which tends to make the mobility too high.", "The remaining notes are on the crystal's structure and ground state.", "Another structure of this formula, one from Alexandria in space group I-42d, lies 11 meV per atom below the crystal."]}, "run_times": {"this_property": ["ABINIT, PBEsol search for band valleys with its ground state (4 atoms, bands with spin–orbit coupling): 9.7 min on 32 vCPUs (AMD EPYC).", "ABINIT, PBEsol DFPT electron–phonon coupling with its ground state and iterative Boltzmann mobilities (4 atoms, 48-point q-mesh, k-meshes up to 106×106×76 near the band edge, bands with spin–orbit coupling): 50 min on 60 vCPUs (Intel Xeon)."]}}